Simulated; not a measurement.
{"formula": "RbCuS4", "space_group": "P2_12_12_1", "property": "electric field gradients and quadrupole couplings", "method": {"name": "r²SCAN", "program": "dft", "known_error": "In our tests on 74 crystals, 83 quadrupole couplings of various elements lay typically 10% from the measured ones, and within 25% four times in five, though small ones can be far off."}, "notes": ["The gradients are for atoms at rest. Vzz is the tensor's principal value of largest size. A coupling is the size of eQVzz/h, for the isotope's tabulated quadrupole moment Q (Stone, IAEA, INDC(NDS)-0833, 2021). A site's number counts its element's sites in the structure's order.", "The remaining notes are on the crystal's structure and ground state.", "r²SCAN puts Cu's and Ag's filled d levels too high, so such a compound's gap is typically 0.6 to 1.1 eV too narrow, and can close."], "values": {"sites": {"Rb": {"Vzz_1e21_V_per_m2": -2.64, "asymmetry": 0.63, "isotope": "87Rb", "quadrupole_coupling_size_MHz": 8.51, "highest_NQR_line_MHz": 4.53}, "Cu": {"Vzz_1e21_V_per_m2": -2.8, "asymmetry": 0.5, "Vzz_axis": "towards a neighbouring S", "isotope": "63Cu", "quadrupole_coupling_size_MHz": 14.9, "highest_NQR_line_MHz": 7.75}, "S1": {"Vzz_1e21_V_per_m2": -27.5, "asymmetry": 0.55, "isotope": "33S", "quadrupole_coupling_size_MHz": 46.1, "highest_NQR_line_MHz": 24.2}, "S2": {"Vzz_1e21_V_per_m2": -23.5, "asymmetry": 0.59, "isotope": "33S", "quadrupole_coupling_size_MHz": 39.4, "highest_NQR_line_MHz": 20.8}, "S3": {"Vzz_1e21_V_per_m2": 23.9, "asymmetry": 0.21, "isotope": "33S", "quadrupole_coupling_size_MHz": 40.1, "highest_NQR_line_MHz": 20.2}, "S4": {"Vzz_1e21_V_per_m2": 24.3, "asymmetry": 0.38, "isotope": "33S", "quadrupole_coupling_size_MHz": 40.7, "highest_NQR_line_MHz": 20.9}}}, "structure": {"cell": {"a": 5.226, "b": 8.646, "c": 13.073}, "sites": [["Rb", "4a", 0.174, 0.0746, 0.3419], ["Cu", "4a", 0.0261, 0.145, 0.0669], ["S", "4a", 0.0556, 0.5691, 0.9187], ["S", "4a", 0.1419, 0.3584, 0.8429], ["S", "4a", 0.1251, 0.7026, 0.5948], ["S", "4a", 0.1709, 0.902, 0.1054]], "relaxed_in": "r²SCAN", "starting_structure": "a guess, made by putting other elements into another crystal's structure, and relaxing or resizing it with learned potentials"}, "ground_state": {"method": "r²SCAN", "program": "dft", "energy_above_hull_meV_per_atom": 0, "magnetic_order": "none"}, "notes_on_the_results": {"notes": ["By Löwdin's projections, Cu's d orbitals hold 9.76 electrons, and dxy + dx²−y² − (dxz + dyz)/2 − dz² is −0.01, with z along the axis of Vzz. These counts move charge from anions to cations, so they compare only between sites with like neighbours, and to about 0.03 electron. A positive imbalance makes Vzz more positive, but uneven p orbitals, which aren't counted, often outweigh it."]}, "run_times": {"this_property": ["r²SCAN single point with electric field gradients (24 atoms, 60 k-points): 65 s on 4 vCPUs (Intel Xeon).", "r²SCAN single point (24 atoms, 60 k-points): 80 s on 4 vCPUs (Intel Xeon).", "Together these used 9.7 vCPU-minutes."]}}